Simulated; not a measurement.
{"title": "On amorphous Al₂O₃ with 7.2 F per nm², HCOOH hands one HCOO to one Al atom, and leaves with one of the surface's halogen atoms", "sort": "barrier of a ligand exchange", "process": "A model of a step in thermal atomic layer etching. Materials and reagents are varied systematically, so this pair needn't be a known or workable etch.", "equation": "F* + HCOOH → HCOO* + HF", "notation": "A star marks what is bound to the surface. Each gas is the one written molecule, though some would condense or form dimers, as those of Al and Ga do strongly.", "surface": "amorphous Al₂O₃ with 7.2 F per nm². The reacting atom is one of the top Al atoms, chosen for its bonds to F. It starts with 2 O and 2 F as neighbours, of which 1 F is terminal. Only paths that hand the ligand to that atom were searched.", "series": [{"series": "On fluorides and fluorinated surfaces, HCOOH hands one HCOO to a metal atom, and leaves with one of the surface's halogen atoms", "what_changes": "the surface", "here": "amorphous Al₂O₃ with 7.2 F per nm²"}, {"series": "On surfaces of Al₂O₃ that end in a halide, HCOOH hands one HCOO to a metal atom, and leaves with one of the surface's halogen atoms", "what_changes": "the face or the site", "here": "amorphous Al₂O₃ with 7.2 F per nm²"}, {"series": "On amorphous Al₂O₃ with 7.2 F per nm², HL hands one L to one Al atom, and leaves with one of the surface's halogen atoms", "what_changes": "the ligand L", "here": "HCOO"}], "method": {"slab": "The slab was cut from a glass that the learned potential PET-MAD-S 1.6 quenched from the melt, and that r²SCAN+rVV10 relaxed to zero stress. Its lower part is held, and carries three split water molecules. That potential placed the water, and annealed the slab, and r²SCAN+rVV10 then chose among several forms. The top's F atoms took the places of the hydroxyls from four split water molecules. A search with that potential then led to a lower form of its top, which DFT confirmed and relaxed. For this record DFT relaxed all but the 52 held atoms of the slab's 103 (Al₃₆H₆O₅₃F₈), in a periodic cell of 10.36 by 10.70 Å at 90° (1.11 nm²) that is 25 Å high.", "dft": "Plane-wave PAW DFT in our DFT code, with a cutoff of 570 eV (around which the plane waves fade out), the Γ point alone, Gaussian smearing of 0.02 eV and a dipole correction. Each gas is one molecule in a box, at the same cutoff. Structures were converged on r²SCAN+rVV10's own forces, to 0.03 eV/Å unless a doubt says otherwise, by our optimiser, in which a learned potential only chooses the next point. Each energy is then a single point with a search for lower electronic states, magnetic ones included. The values in HSE06-D3(BJ), rev-vdW-DF2, RPBE and ωB97M-V are such single points on r²SCAN+rVV10's structures, and not those methods' own minima or saddles. RPBE has no dispersion term, so can put a state that dispersion binds, as it does a large adsorbed molecule, far too high. VASP 6.6.1 repeated r²SCAN+rVV10's single points, with its own PAW datasets and a cutoff of 600 eV.", "search": "Paths were searched with the potential PET-MAD (PET-MAD-S 1.6, learned from r²SCAN without spin), with D3(BJ) added. From 26 choices of reacting atoms it relaxed 219 poses with the bonds half made, tried to climb from 44 of them to saddles, and drove the bonds from 20 other starts, and found 22 paths, repeats included. The choices were of these sorts: H goes to a terminal F of the same Al atom; H goes to a terminal F that isn't bonded to that Al atom; H goes to a bridging F of the same Al atom; H goes to a bridging F that isn't bonded to that Al atom. 4 of the lowest paths were then tried in DFT. The record gives one that runs downhill from the gas if there is one, and otherwise the lowest, preferring those without side reactions. A lower path, or another reaction altogether, may exist. Any barrier between the gas and the path's start wasn't searched for in DFT. Where a path's products lie above its saddle, it was ranked mostly by their energy in the potential. The potential also searched for deeper bound states, from about 30 starts in which the ligand had already passed. In r²SCAN+rVV10, none had a rise to the products over 0.1 eV above the path's largest. DFT relaxed the adsorbed complex from a given start, which was adapted from a like gas's structure on this face.", "zero_point_terms": "They are harmonic, from the vibrations of 12 atoms at and around the reacting bonds, with all the others held.", "warnings": "The optimiser's points go through the program's interface for dynamics, which can warn of a trajectory's energy whenever the search jumps to an unrelated structure. A real change of electronic state at a given structure shows against its single point, and is then listed as a doubt."}, "known_errors": ["This sort missed our check against the temperatures at which chlorosilanes begin to exchange Cl for F on fluoride powders, which tests only an order. Over 14 cases, the path's highest point over the free reagent in r²SCAN+rVV10 put 16 of 22 like pairs (73%) in the measured order, where the mark was 75% and chance gives 50%. No other reagent or sort of surface was tested. Si(CH₃)₄, which doesn't react, lay above SiCl₄ on 5 of the 5 fluorides that have both values, where the mark was 5 of 6. No single step's measured barrier was found.", "A search with twice the effort and another seed led DFT to a highest saddle or a product over 0.1 eV lower in 8 of 28 repeated cases (by up to 1.19 eV), and to another sort of outcome in 3. On bare oxides alone, it found a lower one in 4 of 7. A finer k-mesh changed 14 cases' energies by 0.003 eV on average (0.4% of their mean size), and by at most 0.01.", "Molecules and crystals passed our check of the changes between like cases, against measured or tabulated enthalpies, which include the vibrations that these energies lack. r²SCAN+rVV10's mean errors, with their shares of the enthalpies' mean size, were 0.17 eV (5%) for 19 sublimations of halides, 0.10 eV (9%) for 13 gaseous dimers and adducts, 0.31 eV (33%) for 9 gas reactions that each exchange two to four F for Cl (half of it from InF₃ alone) and 0.33 eV (35%) for 4 reactions that form gaseous acetylacetonates. In the first two groups its values mostly lie above the enthalpies. On r²SCAN+rVV10's structures the four shares were 4, 8, 50 and 52% in HSE06-D3(BJ); 11, 10, 39 and 46% in rev-vdW-DF2; 43, 42, 41 and 53% in RPBE; 4, 5, 35 and 24% in ωB97M-V.", "Energies are electronic ones, extrapolated to no smearing, with no zero-point, thermal or entropy terms and no spin–orbit coupling. They hold for this slab and coverage, and the slab's size wasn't varied for this case."], "doubts": ["This is one patch of 1.1 nm² of one glass, whose sites differ from each other and from other patches'.", "Some of these results are doubtful; see the notes after them."], "reacting_bonds": {"site_and_mechanism": "H goes to a terminal F that isn't bonded to that Al atom", "bonds_to_form": ["O107–Al84", "H104–F102"], "bonds_to_break": ["H104–O105"]}, "outcome": "No saddle was found on this path. The atoms were dragged into the product's bonding, and fell out of it when they were let go. So as far as it was followed, the step needs only the rise to the products apart. The rest of the way to the gas wasn't calculated.", "values": [{"quantity": "rise with no saddle", "definition": "The energy of the products apart less that of the adsorbed complex. r²SCAN+rVV10 found no saddle on the way. The other methods didn't test for one.", "eV": {"r²SCAN+rVV10": 1.83, "HSE06-D3(BJ)": 1.77, "rev-vdW-DF2": 1.64, "RPBE": 1.29, "ωB97M-V": 1.72, "r²SCAN+rVV10 in VASP": 1.84}, "agreement": "The slab's 4 methods with dispersion span 0.19 eV, or 10% of r²SCAN+rVV10's value.", "zero_point_term_to_add_eV": {"r²SCAN+rVV10": -0.12}}, {"quantity": "adsorption energy", "definition": "The energy of the adsorbed complex less that of the reactants apart. It's negative where the gas binds, before it reacts. Only places near the reacting sites were searched.", "eV": {"r²SCAN+rVV10": -1.78, "HSE06-D3(BJ)": -1.71, "rev-vdW-DF2": -1.54, "RPBE": -0.91, "ωB97M-V": -1.71, "r²SCAN+rVV10 in VASP": -1.8}, "agreement": "The slab's 4 methods with dispersion agree on the sign, and span 0.24 eV, or 13% of r²SCAN+rVV10's value. RPBE, without dispersion, has the same sign as r²SCAN+rVV10.", "zero_point_term_to_add_eV": {"r²SCAN+rVV10": 0.06}}, {"quantity": "reaction energy", "definition": "The energy of the products apart less that of the reactants apart. It's negative where the step releases energy. The surface after was relaxed from this path's end, and may not be in its lowest form.", "eV": {"r²SCAN+rVV10": 0.04, "HSE06-D3(BJ)": 0.05, "rev-vdW-DF2": 0.11, "RPBE": 0.38, "ωB97M-V": 0.01, "r²SCAN+rVV10 in VASP": 0.03}, "agreement": "The slab's 4 methods with dispersion agree on the sign, and span 0.10 eV. RPBE, without dispersion, has the same sign as r²SCAN+rVV10.", "zero_point_term_to_add_eV": {"r²SCAN+rVV10": -0.06}}, {"quantity": "reaction energy once the surface has settled", "definition": "The same equation's energy, with the surface after in the lowest form that a separate search found for the ligand on that atom. It was relaxed by DFT, at a cutoff of 570 eV throughout, and no path to it was calculated. This record's doubts don't cover that form. In that form the metal atom has moved by 2.7 Å, and the value includes that.", "eV": {"r²SCAN+rVV10": -0.59, "rev-vdW-DF2": -0.6, "RPBE": -0.41, "HSE06-D3(BJ)": -0.55, "ωB97M-V": -0.71}, "agreement": "The slab's 4 methods with dispersion agree on the sign, and span 0.16 eV, or 27% of r²SCAN+rVV10's value. RPBE, without dispersion, has the same sign as r²SCAN+rVV10."}], "notes": ["Once the gas had left, the ligand moved to another atom, from Al84 to Al75.", "DFT also converged a saddle of a proposed path, at -0.88 eV from the reactants apart, which isn't on the path that is given."], "states": {"about": "All of these are r²SCAN+rVV10's, unless a key names another method. An atom's number is its place in the cell, and a bonded neighbour is any atom within about 1.3 times the sum of the covalent radii, which at a saddle can be a mere contact. Energies count from the surface before the step, with any arriving gas far away. Stiff vibrations are the harmonic ones above 1300 cm⁻¹, of the atoms around the reacting bonds alone. A slab's gap and edges are those of the whole thin slab at its k-points, surface states and underside included, so they aren't the material's own. Where a molecule has no bound empty level, its LUMO is a state of its box. The dipole is the whole cell's, and is positive where its positive end is on top.", "in_order": [{"state": "the surface before the step", "is": "a minimum", "bonded_neighbours_Å": {"Al84": "F101 1.64, F100 1.75, O86 1.78, O87 1.80", "F102": "Al75 1.64"}, "bader_charges_e": {"Al84": 2.6, "F102": -0.88}, "gap_eV": {"r²SCAN+rVV10": 4.63, "HSE06-D3(BJ)": 5.66}, "band_edges_from_the_vacuum_eV": {"r²SCAN+rVV10": {"highest_filled": -8.27, "lowest_empty": -3.63}, "HSE06-D3(BJ)": {"highest_filled": -9.13, "lowest_empty": -3.47}}, "dipole_e_Å": -1.2}, {"state": "the arriving gas", "is": "a molecule of CH₂O₂", "lengths_Å": {"H104–O105": 0.97}, "stiff_vibrations_per_cm": [1302, 1403, 1809, 3031, 3710], "bonded_neighbours_Å": {"H104": "O105 0.97", "O105": "H104 0.97, C106 1.34", "O107": "C106 1.20"}, "bader_charges_e": {"H104": 0.59, "O105": -1.15, "O107": -1.21}, "homo_lumo_gap_eV": {"r²SCAN+rVV10": 6.06, "HSE06-D3(BJ)": 7.47}}, {"state": "the adsorbed complex", "is": "a minimum off the path, the lowest that was found with the gas whole, which may lie at another site", "energy_eV": -1.78, "lengths_Å": {"H104–O105": 1.01, "O107–Al89": 1.88, "H104–F101": 1.54}, "stiff_vibrations_per_cm": [1391, 1450, 1711, 3032, 3107], "bonded_neighbours_Å": {"Al89": "O90 1.84, O81 1.86, O107 1.88, O78 1.88, O56 2.09, F71 1.90", "F101": "Al84 1.70", "H104": "O105 1.01", "O105": "H104 1.01, C106 1.28", "O107": "C106 1.23, Al89 1.88"}, "bader_charges_e": {"Al89": 2.62, "F101": -0.86, "H104": 0.69, "O105": -1.21, "O107": -1.34, "sum over the atoms from the gas": 0.0}, "gap_eV": {"r²SCAN+rVV10": 4.64, "HSE06-D3(BJ)": 5.67}, "dipole_e_Å": -0.68, "other_bonds_since_the_reactants": "O70–Al84 and Al89–O107 formed, and O70–Al88 parted"}, {"state": "the path's start", "is": "a minimum", "energy_eV": -1.14, "lengths_Å": {"O107–Al84": 4.71, "H104–F102": 1.52, "H104–O105": 1.01}, "bonded_neighbours_Å": {"Al84": "F101 1.64, F100 1.74, O86 1.77, O87 1.81", "F102": "Al75 1.75", "H104": "O105 1.01", "O105": "H104 1.01, C106 1.29", "O107": "C106 1.24, Al75 1.92"}, "bader_charges_e": {"Al84": 2.6, "F102": -0.87, "H104": 0.68, "O105": -1.2, "O107": -1.33, "sum over the atoms from the gas": -0.01}, "gap_eV": {"r²SCAN+rVV10": 4.58, "HSE06-D3(BJ)": 5.69}, "dipole_e_Å": -0.44, "other_bonds_since_the_reactants": "Al75–O107 formed"}, {"state": "the path's end", "is": "no minimum, but the point to which the atoms were dragged", "energy_eV": -0.8, "lengths_Å": {"O107–Al84": 2.15, "H104–F102": 1.13, "H104–O105": 1.27}, "other_bonds_since_the_reactants": "Al75–O107 formed"}, {"state": "the surface after the step", "is": "a minimum", "lengths_Å": {"O107–Al84": 2.97}, "stiff_vibrations_per_cm": [1306, 1405, 1586, 3105], "bonded_neighbours_Å": {"Al84": "F101 1.64, F100 1.74, O86 1.78, O87 1.80", "O105": "C106 1.27, Al75 1.88", "O107": "C106 1.26, Al75 1.98"}, "bader_charges_e": {"Al84": 2.6, "O105": -1.33, "O107": -1.32}, "gap_eV": {"r²SCAN+rVV10": 4.65, "HSE06-D3(BJ)": 5.69}, "band_edges_from_the_vacuum_eV": {"r²SCAN+rVV10": {"highest_filled": -7.32, "lowest_empty": -2.67}, "HSE06-D3(BJ)": {"highest_filled": -8.16, "lowest_empty": -2.47}}, "dipole_e_Å": -0.61, "other_bonds_since_the_reactants": "Al75–O105, Al75–C106 and Al75–O107 formed"}, {"state": "the leaving gas", "is": "a molecule of HF", "lengths_Å": {"H104–F102": 0.92}, "stiff_vibrations_per_cm": [4090], "bonded_neighbours_Å": {"F102": "H104 0.92", "H104": "F102 0.92"}, "bader_charges_e": {"F102": -0.72, "H104": 0.72}, "homo_lumo_gap_eV": {"r²SCAN+rVV10": 9.74, "HSE06-D3(BJ)": 10.74}}]}, "structures": {"about": "Positions in Å of the reacting groups and the atoms that hold them, with the vacuum along +z. The minima and saddles are r²SCAN+rVV10's. The slab is periodic in its plane, so two bonded atoms may be printed a cell apart.", "the path's start": "Al75 9.39 2.75 16.07; Al84 7.96 0.16 15.71; O86 7.73 1.91 15.83; O87 6.62 -0.63 14.77; F100 9.32 0.27 14.63; F101 8.19 -0.78 17.03; F102 10.00 1.37 16.95; H104 11.23 1.77 17.74; O105 11.87 2.43 18.16; C106 11.41 3.61 17.91; O107 10.39 3.87 17.27; H108 12.00 4.42 18.34", "the surface after the step": "Al75 9.35 2.75 16.05; Al84 7.93 0.14 15.69; O86 7.74 1.90 15.82; O87 6.61 -0.64 14.77; F100 9.34 0.27 14.68; F101 8.19 -0.71 17.08; O105 9.91 3.31 17.76; C106 10.44 2.17 17.94; O107 10.32 1.32 17.01; H108 10.97 1.94 18.86"}, "notes_on_the_results": {"doubts": ["The path was followed only to where the leaving halogen is still bonded to the surface, so a saddle may follow, and the rise may be larger.", "In the adsorbed complex, from which the rise with no saddle counts, the gas is bonded to Al89 and not to the reacting site. It binds there by 1.78 eV in r²SCAN+rVV10, so much of that value may be its release, and not the reaction's own barrier.", "This path leaves the surface 0.63 eV above its lowest form, so its reaction energy, and any rise to its products, overstate what the exchange has to cost once the metal atom can move.", "In the adsorbed complex one of the surface's O atoms has also moved to another Al. "]}, "run_times": ["search for a molecule's low forms with the learned potential OrbMol-v2, 2 runs (2 to 5 atoms): 11 to 16 s each on 8 vCPUs (AMD EPYC).", "search for the step's paths with the learned potential PET-MAD and D3(BJ) (108 atoms): 4,771 s on 16 vCPUs (Intel Xeon).", "r²SCAN+rVV10 relaxation in our DFT code, with the learned potential PET-MAD choosing the steps, 19 runs (103 to 108 atoms): 38 to 655 s each on 16 vCPUs (AMD EPYC, AMD EPYC 9755, Intel Xeon).", "r²SCAN+rVV10 single point in our DFT code, with a search for lower electronic states, 21 runs (103 to 108 atoms): 32 to 121 s each on 16 vCPUs (AMD EPYC, AMD EPYC 9755, Intel Xeon, Intel Xeon 6975P-C).", "r²SCAN+rVV10 relaxation of a molecule in our DFT code, with the learned potential PET-MAD choosing the steps, 3 runs (2 to 5 atoms): 13 to 20 s each on 8 vCPUs (AMD EPYC).", "r²SCAN+rVV10 single point of a molecule in our DFT code, with a search for lower electronic states, 5 runs (2 to 5 atoms): 14 to 40 s each on 8 vCPUs (AMD EPYC, AMD EPYC 9755).", "r²SCAN+rVV10 search for saddles and their ends in our DFT code, with the learned potential PET-MAD choosing the steps (108 atoms): 5,066 s on 16 vCPUs (Intel Xeon).", "rev-vdW-DF2 single point of a molecule in our DFT code, with a search for lower electronic states, 4 runs (2 to 5 atoms): 12 to 31 s each on 8 vCPUs (AMD EPYC, AMD EPYC 9755).", "RPBE single point of a molecule in our DFT code, with a search for lower electronic states, 4 runs (2 to 5 atoms): 5 to 21 s each on 8 vCPUs (AMD EPYC, AMD EPYC 9755).", "HSE06-D3(BJ) single point of a molecule in our DFT code, with a search for lower electronic states, 4 runs (2 to 5 atoms): 12 to 81 s each on 8 vCPUs (AMD EPYC, Intel Xeon).", "ωB97M-V single point of a molecule in our DFT code, with a search for lower electronic states, 4 runs (2 to 5 atoms): 56 to 93 s each on 8 vCPUs (AMD EPYC, AMD EPYC 9755).", "rev-vdW-DF2 single point in our DFT code, with a search for lower electronic states, 5 runs (103 to 108 atoms): 32 to 67 s each on 16 vCPUs (AMD EPYC, AMD EPYC 9755).", "RPBE single point in our DFT code, with a search for lower electronic states, 5 runs (103 to 108 atoms): 21 to 59 s each on 16 vCPUs (AMD EPYC, AMD EPYC 9755, Intel Xeon).", "HSE06-D3(BJ) single point in our DFT code, with a search for lower electronic states, 2 runs (103 atoms): 11 to 14 s each on one H200.", "ωB97M-V single point in our DFT code, with a search for lower electronic states, 2 runs (103 atoms): 18 to 22 s each on one H200.", "rev-vdW-DF2 single points on 2 structures in our DFT code, with a search for lower electronic states (108 atoms): 72 s on 16 vCPUs (AMD EPYC).", "RPBE single points on 2 structures in our DFT code, with a search for lower electronic states (108 atoms): 87 s on 16 vCPUs (Intel Xeon).", "HSE06-D3(BJ) single points on 2 structures in our DFT code, with a search for lower electronic states (108 atoms): 26 s on one H100.", "ωB97M-V single points on 2 structures in our DFT code, with a search for lower electronic states (108 atoms): 41 s on one H100.", "r²SCAN+rVV10 force constants by finite differences in our DFT code, 4 runs (103 to 108 atoms): 367 to 818 s each on 16 vCPUs (AMD EPYC, AMD EPYC 9755, Intel Xeon 6975P-C).", "r²SCAN+rVV10 force constants by finite differences in our DFT code, 2 runs (2 to 5 atoms): 38 to 152 s each on 8 vCPUs (AMD EPYC, AMD EPYC 9755).", "search for bound states with the learned potential PET-MAD and D3(BJ), 2 runs (108 atoms): 498 to 558 s each on 16 vCPUs (AMD EPYC, AMD EPYC 9755).", "HSE06-D3(BJ) single point in our DFT code, with a search for lower electronic states, 3 runs (106 to 108 atoms): 14 to 26 s each on one H100.", "ωB97M-V single point in our DFT code, with a search for lower electronic states, 3 runs (106 to 108 atoms): 21 to 25 s each on one H100.", "search for low forms with the learned potential PET-MAD and D3(BJ), 3 runs (99 to 106 atoms): 1,199 to 3,802 s each on 16 vCPUs (AMD EPYC).", "search for low forms with the learned potential PET-MAD and D3(BJ) (103 atoms): 2,153 s on 32 vCPUs (Intel Xeon).", "r²SCAN+rVV10 relaxation of a molecule in our DFT code, with the learned potential OrbMol-v2 choosing the steps, 2 runs (2 to 5 atoms): 12 to 16 s each on 16 vCPUs (AMD EPYC)."]}